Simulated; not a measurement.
{"step": "CH2C(O)CHCCCH* → CH2C(O)CHCC* + CH*", "face": "Rh(100)", "about": "Part of a network of reactions for the thermal atomic layer deposition of Rh on itself. The slab was cut from the crystal at rev-vdW-DF2's lattice (a = 3.811 Å), and is 7.6 Å thick, with its lowest 60% of atoms held. In rev-vdW-DF2 its surface energy is 14% above that of the lowest face that was tried, (111). In rev-vdW-DF2's tests of this slab with Cl, CO and an adatom, a finer k-mesh than the energies' moved an energy of adsorption by up to 0.01 eV (0.6%), a wider cell (where the site was the same) by 0.007 eV (0.4%), and more held layers by 0.02 eV (1.1%), where the percentages are of those energies' mean size.", "method": "Plane-wave PAW DFT in our DFT code. rev-vdW-DF2 made the structures and vibrations, from starts that learned potentials proposed, and r²SCAN+rVV10, optB88-vdW and RPBE are single points on those structures. optB88-vdW is close kin to rev-vdW-DF2, so their agreement shows little, and RPBE has no dispersion, so it binds large fragments too weakly. A star marks what is adsorbed. Each fragment is alone in its cell on a clean face, where a film that grows is crowded and rough. Energies are electronic, with no zero-point energy unless they say so. The slab is Rh80, with its lowest 48 atoms held, in a cell of 1.16 nm² by 22.5 Å, with a dipole correction. Its k-mesh is 2×2 shifted for structures and 3×3 for energies, which are extrapolated from a Gaussian smearing of 0.2 eV. Each energy had a search for lower electronic states. rev-vdW-DF2's also tested for a magnet, and the other methods have spin only where it found one. Wavenumbers are with the slab held still, so by the reduced mass the stretch of a bond to one of its atoms is too low, by up to about half where that atom is much the lighter. Reactants and products are each at their lowest found, and apart, from runs that aren't among those timed here. Atoms count as bonded within 1.22 times the sum of their covalent radii plus 0.1 Å, and hollows of different stacking aren't told apart.", "search": "The learned potential PET-MAD began 18 scans and 40 guesses with the bonds half made, and refined the lowest, which it also tried at 24 other places. Another learned potential climbed from 32 copies of the lowest tops. DFT tried 2 of the lowest paths, and a lower one may exist. Moves between sites and conformers are taken to be faster than the step. One calculator jumped between all these structures, which is the likely cause of any warning on its trajectory's energy.", "known_errors": ["Against 15 barriers of small molecules on Ru, Rh, Ir and NiAl, derived from measurements (three are those of functionals that match molecular beams, one of them RPBE), the mean absolute error was 0.41 eV (46% of the mean size) in rev-vdW-DF2, 0.50 (55%) in r²SCAN+rVV10, 0.35 (39%) in optB88-vdW and 0.16 (18%) in RPBE. On average rev-vdW-DF2 put the 7 from the gas 0.56 eV (77%) too low, the 5 splittings on the surface 0.29 eV (31%) too low and the 3 recombinations 0.28 eV (22%) too high. In rev-vdW-DF2, 29 differences between them of over 0.2 eV (0.87 on average) were 58% off, and 86% had the right sign. So rev-vdW-DF2 missed our pass mark (0.2 eV and 25%, with differences under 50% off and 85% right in sign). RPBE met it. Trends between faces are barely tested. No measured case had a halogen, a precursor or a large ligand, or was on Mo or a silicide.", "A random 162 steps were searched again on PET-MAD alone, about three times as hard and from another seed. In rev-vdW-DF2 its top was over 0.1 eV lower (about 14% of a typical barrier) in 24, and that much higher in 11. Only 10 of the lower ones were converged saddles that lead to the products, and those were at most 0.5 eV lower.", "As a test of the program alone, VASP made r²SCAN+rVV10 single points on the same structures for 1099 steps of smaller fragments without spin. Its barriers differed from our DFT code's by a mean 0.004 eV (0.6% of their mean size), and by at most 0.03."], "outcome": "The top is a saddle that was converged on DFT's forces, with a negative curvature along its mode. DFT relaxations from its two sides gave the structures before and after it. Those could stop at 0.05 eV/Å, so either may be a shelf and no true minimum.", "top_above_the_reactants_eV": {"rev-vdW-DF2": 0.79, "r²SCAN+rVV10": 0.75, "optB88-vdW": 0.87, "RPBE": 0.96, "range": "0.21 eV, 25% of their mean size (0.12 eV without RPBE)"}, "reaction_energy_eV": {"rev-vdW-DF2": -0.66, "r²SCAN+rVV10": -0.78, "optB88-vdW": -0.58, "RPBE": -0.62, "range": "0.20 eV, 30% of their mean size (0.20 eV without RPBE)", "signs": "agree"}, "rates": {"about": "By transition-state theory, at kT/h over the highest in free energy of the top and the two sides, with no tunnelling, diffusion or count of equivalent paths. Where two fragments meet, a constant is per site, and is to be multiplied by both coverages. The adsorbate's atoms vibrate harmonically on a rigid slab, with imaginary modes and those under 50 cm⁻¹ raised to that, which understates the entropy of what is loosely bound.", "°C": [200, 300, 400], "forward": {"rev-vdW-DF2_zero_point_change_to_the_top_eV": -0.05, "rev-vdW-DF2_prefactor_over_the_top_at_300_°C_per_s": "3.3e+12", "log10_rate_constant_per_s": {"rev-vdW-DF2": [4.7, 6.1, 7.1], "r²SCAN+rVV10": [5.1, 6.4, 7.3], "optB88-vdW": [3.7, 5.3, 6.4], "RPBE": [2.8, 4.5, 5.7], "range": [2.3, 1.9, 1.6], "range_without_RPBE": [1.4, 1.1, 0.9]}}, "backward": {"rev-vdW-DF2_zero_point_change_to_the_top_eV": 0.02, "rev-vdW-DF2_prefactor_over_the_top_at_300_°C_per_s": "3.0e+12", "log10_rate_constant_per_s": {"rev-vdW-DF2": [-3.1, -0.3, 1.6], "r²SCAN+rVV10": [-4.0, -1.1, 0.9], "optB88-vdW": [-3.2, -0.4, 1.5], "RPBE": [-4.6, -1.6, 0.5], "range": [1.5, 1.3, 1.1], "range_without_RPBE": [0.9, 0.8, 0.7]}}}, "in_rev-vdW-DF2": {"apart": {"CH2C(O)CHCCCH*": "C to 2 Rh (×3); C to 1 Rh (×3); O to 1 Rh", "CH*": "C to 4 Rh", "CH2C(O)CHCC*": "C to 4 Rh; C to 2 Rh; C to 1 Rh (×3); O to 1 Rh"}, "along_the_path": {"before": {"eV_against_the_top_on_the_structures_mesh": -0.68, "parting_C1–C3_Å": 1.36, "bonded": "C to 2 Rh (×3); C to 1 Rh (×3); O to 2 Rh"}, "top": {"eV_against_the_top_on_the_structures_mesh": 0.0, "parting_C1–C3_Å": 1.85, "bonded": "C to 4 Rh; C to 2 Rh (×2); C to 1 Rh (×3); O to 2 Rh"}, "after": {"eV_against_the_top_on_the_structures_mesh": -0.99, "parting_C1–C3_Å": 2.78, "bonded": "C to 4 Rh (×2); C to 2 Rh; C to 1 Rh (×3); O to 1 Rh"}}, "at_the_top": {"bonds_to_the_slab_Å": {"C1–Rh(s)": [2.16, 2.18, 2.19, 2.2], "C3–Rh(s)": [1.93, 1.93], "C4–Rh(s)": [2.04, 2.16], "C5–Rh(s)": [2.15], "C7–Rh(s)": [2.5], "C8–Rh(s)": [2.16], "O11–Rh(s)": [2.07, 2.21]}, "own_bonds_Å": {"C1–C3": 1.85, "C3–C4": 1.39, "C4–C5": 1.43, "C5–C7": 1.45, "C7–C8": 1.43, "C7–O11": 1.35}, "bader_charge_e": -1.08, "bader_charges_e": {"C1": -0.36, "C3": -0.2, "C4": -0.18, "C5": -0.05, "C7": 0.56, "C8": -0.1, "O11": -1.0}, "work_function_eV": {"clean": 5.37, "with_it": 4.77}, "d_band_centre_of_the_bonded_atoms_when_clean_eV": -1.69, "largest_move_of_a_slab_atom_Å": 0.25, "wavenumbers_cm-1": "406i 149 185 239 322 328 342 378 389 422 428 447 540 555 591 636 705 749 789 867 892 909 952 1000 1166 1239 1333 1401 1427 2958 3016 3062 3102", "structure_Å": "C1 0.00 0.00 1.12; H2 -0.01 -0.23 2.20; C3 0.01 1.85 1.24; C4 -0.01 3.21 1.50; C5 0.79 4.21 2.15; H6 1.58 3.98 2.87; C7 0.26 5.56 2.02; C8 1.00 6.75 2.25; H9 1.96 6.64 2.76; H10 0.43 7.64 2.51; O11 -1.04 5.61 1.67; Rh(s) 1.33 -1.36 0.03; Rh(s) 1.44 1.26 0.09; Rh(s) -1.34 -1.36 0.03; Rh(s) -1.44 1.26 0.11; Rh(s) 1.43 4.01 0.11; Rh(s) -1.43 3.97 0.24; Rh(s) 1.36 6.75 0.12; Rh(s) -1.40 6.82 0.03"}}, "run_times": ["a search for a fragment's poses with the learned potential PET-MAD (91 atoms): 722 s on 16 vCPUs (Intel Xeon).", "a search for a step's saddles with the learned potential PET-MAD (91 atoms): 707 s on 16 vCPUs (AMD EPYC).", "rev-vdW-DF2 search for a saddle and its ends in our DFT code, with the learned potential PET-MAD choosing the steps (91 atoms): 941 s on 16 vCPUs (Intel Xeon).", "rev-vdW-DF2 relaxation of a slab in our DFT code (80 atoms): 67 s on 16 vCPUs (Intel Xeon).", "rev-vdW-DF2 single point on a slab in our DFT code, with a search for lower electronic states, 3 runs (80 to 91 atoms): 26 to 590 s each on 16 vCPUs (AMD EPYC, Intel Xeon).", "r²SCAN+rVV10 single point on a slab in our DFT code, with a search for lower electronic states, 2 runs (80 to 91 atoms): 248 to 309 s each on 16 vCPUs (Intel Xeon).", "optB88-vdW single point on a slab in our DFT code, with a search for lower electronic states, 2 runs (80 to 91 atoms): 98 to 148 s each on 16 vCPUs (Intel Xeon).", "RPBE single point on a slab in our DFT code, with a search for lower electronic states, 2 runs (80 to 91 atoms): 41 to 168 s each on 16 vCPUs (Intel Xeon).", "searches for saddles and their ends with a learned potential, and not DFT (91 atoms): 13 s on one shared H100.", "rev-vdW-DF2 force constants of an adsorbate by finite differences in our DFT code, 2 runs (91 atoms): 804 to 1,398 s each on 16 vCPUs (AMD EPYC, Intel Xeon)."]}